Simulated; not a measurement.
{"formula": "Sc2Ir5AlSi2", "space_group": "P4/mbm", "property": "orbital make-up of the electronic states", "method": {"name": "r²SCAN, with Löwdin's projections of the states", "program": "our DFT code", "known_error": "In our tests on 61 crystals, our DFT code and VASP agreed within 0.05 eV on a centre and 1 point on a share nine times in ten, but another choice of orbitals often changes a share by 10 to 60% of itself, and typically moves a centre by 0.1 eV, or by 0.3 for an early metal's d and 0.7 for a metal's p."}, "notes": ["Our DFT code projects the states on free atoms' orbitals, made orthogonal by Löwdin's method, and our own script averages over energy, so counts and shares are approximate.", "A shell's centre is the mean energy of the middle 80% of its filled states, over all its element's atoms, and its marks are the means around their 10% and 90% points. Its count includes its share of the bonds, so a formally empty shell has one too.", "Energies are from the Fermi level, and states are counted down to −12 eV, or −17 for Sc 3d, Al 3p and Si 3p. A shell may have gaps between its marks, so its centre is a mean and needn't be a level. Weight in a distant band can pull a mark far out, and the centre too.", "Densities of states are of both spins, and are converged to about 5%, except beside narrow peaks and in dips. Those at the Fermi level are averaged over about 0.1 eV, so beside a steep edge they take in its tail.", "The rest of the states lies in shells that aren't named, such as most elements' outer s, or in no orbital, as between the atoms. Most metals' empty p shells aren't projected on, so their neighbours' counts and shares take in part of that weight.", "The d shell of Sc is wide enough to take in part of the neighbours' states, so its weight in the filled states and at the Fermi level can be too high.", "These states are calculated without spin–orbit coupling, which would split Ir 5d."], "values": {"filled_shells": {"Sc 3d": {"electrons_per_atom": 1.8, "centre_eV": -2.97, "lower_mark_eV": -6.6, "upper_mark_eV": -0.7}, "Ir 5d": {"electrons_per_atom": 8.1, "centre_eV": -3.43, "lower_mark_eV": -6.1, "upper_mark_eV": -1.4}, "Al 3p": {"electrons_per_atom": 2.3, "centre_eV": -4.05, "lower_mark_eV": -7.4, "upper_mark_eV": -1.2}, "Si 3p": {"electrons_per_atom": 2.8, "centre_eV": -5.4, "lower_mark_eV": -7.8, "upper_mark_eV": -1.9}}, "states_at_the_fermi_level_per_eV_per_atom": 0.28, "mean_states_per_eV_per_atom_in_ranges_from_the_fermi_level": {"−1.5 to 0 eV": 0.51, "−0.3 to 0 eV": 0.3, "0 to 0.3 eV": 0.24, "0 to 1.5 eV": 0.46}, "shares_at_the_fermi_level_percent": {"Ir 5d": 41, "Sc 3d": 20, "Si 3p": 8, "Al 3p": 4, "the rest": 26}, "states_at_the_fermi_level_per_eV_per_atom_of_its_element": {"Sc 3d": 0.28, "Ir 5d": 0.23, "Al 3p": 0.1, "Si 3p": 0.12}}, "structure": {"cell": {"a": 9.393, "c": 3.416}, "sites": [["Sc", "4g", 0.1734, 0.6734, 0], ["Ir", "2c", 0, 0.5, 0.5], ["Ir", "8j", 0.0697, 0.207, 0.5], ["Al", "2a", 0, 0, 0], ["Si", "4g", 0.3733, 0.8733, 0]], "relaxed_in": "r²SCAN", "starting_structure": "a calculated one from the Alexandria database"}, "ground_state": {"method": "r²SCAN", "program": "our DFT code", "energy_above_hull_meV_per_atom": 45, "magnetic_order": "none"}, "notes_on_the_results": {"notes": ["Within 1.5 eV of the Fermi level the density of states, per eV and atom and averaged over about 0.1 eV, is highest (1.03) at +1.35 eV. Within 1.5 eV of the Fermi level it is lowest (0.21) at +0.60 eV."]}, "run_times": {"this_property": ["Our DFT code, r²SCAN single point with density of states (20 atoms, 160 k-points, 931-point k-mesh for the density of states): 30 s on 16 vCPUs (AMD EPYC)."]}}